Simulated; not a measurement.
{"property": "capture of carriers at a defect's level", "host": "4H-SiC", "formula": "SiC", "space_group": "P6_3mc", "defect": "S on a site of C next to Si on a site of C", "symbol": "S_C–Si_C", "level": "(+1/0)", "lies_on": "the hexagonal site of C and the quasi-cubic site of C", "series": ["Capture at the levels of S_C–Si_C in 4H-SiC", "Capture at the (+1/0) level of S_C in 4H-SiC, alone and with a neighbouring defect", "Capture at the (+1/0) level of Si_C in 4H-SiC, alone and with a neighbouring defect"], "method": "Every value is calculated by DFT, and not measured, in our plane-wave PAW DFT code. Each is under its method's name: the screened hybrid HSE06; DD-r²SCAN, which is r²SCAN with a share of 1/ε∞ = 0.151 of unscreened exact exchange; the middle-range hybrid HISS; or plain r²SCAN, whose gap is too narrow. The cell has 160 sites, on r²SCAN's lattice, with a shifted 2×2×2 k-mesh and smooth cutoffs centred on 390 eV (HSE06, DD-r²SCAN, HISS and r²SCAN). Each charge's start came from a search of many sites, shapes and spins in r²SCAN and HSE06, on an earlier build. HSE06 relaxed those starts. To find two states that a downhill path joins, one charge's structure is then given the other charge and relaxed. Each method relaxed both states at those spins, and followed each along the line through the minima, with closed shells kept unpolarised. Lower electronic states were searched for at both minima's structures, and not at the other points. The points take a looser SCF tolerance than the default, which moved a test's energy by under 0.2 meV. Where the carrier leaves its orbital on the defect, the difference of the two curves is extended as a straight line. Levels have Kumagai and Oba's correction (Phys. Rev. B 89, 195205), and count from that method's own band edges. The ions beyond the cell are added, as a second vibration that a point charge displaces, to the relaxation energies, Huang–Rhys factors, light, barriers and cross-sections. Cross-sections follow Alkauskas, Yan and Van de Walle (Phys. Rev. B 90, 075202), on each method's anharmonic curves. All take HSE06's electron–phonon coupling with the bands within 26 meV of the edge, uncorrected for the cell's charge, and a point charge's Sommerfeld factor at HSE06's harmonic mean mass. That analysis is by our own code. There is no spin–orbit coupling, dispersion term, vibrational entropy or narrowing of the gap by vibrations.", "lab_check": {"result": "This kind missed most of the marks that were set before it was compared with measurements. Only its levels passed. The figures are HSE06's, mostly for Si, Ge and GaN, and no gate oxide or silicon nitride was checked.", "levels": "Passed in HSE06 and DD-r²SCAN, and missed in the other two. 55 of 57 were found, and missed by 0.13 eV on average (10% of the gap), and by up to 0.67. DD-r²SCAN's missed by 0.13, HISS's by 0.18 and r²SCAN's by 0.28. Differences within a host missed by 0.14 eV, which is 90% of their mean size, though those over 0.2 eV had the right sign in 93% of pairs. The only three in oxides (Ga₂O₃ and ZnO) were all about 0.4 eV too shallow (34 to 71% of their depth). HSE06's gaps of GaN and AlN are 8% too narrow, and the other hybrids' 5 to 16% too wide. Oxides' gaps may be further off.", "relaxation_energies": "Missed. 20 were too large by 0.17 eV on average (53% of the measured mean), as an offset and not a factor, and the other hybrids' were larger still. In GaN about 0.07 eV of that comes from how the measured ones are defined. Changes within a host were good to 28%, and those over 0.1 eV had the right sign in 96% of pairs. Ten phonon energies were 37% too low, largely as they leave out the ions beyond the cell.", "light": "Missed. All 16 energies were too low, by 0.45 eV on average (17%; DD-r²SCAN's missed by 12% and HISS's by 11%) and by up to 1.3 in ZnO, though changes over 0.2 eV within a host all had the right sign. Ten widths in GaN were within 11% on average, but their order was unreliable.", "cross_sections": "Missed badly. 30 of 44 got a value. The 16 that release under three times their relaxation energy were off by a median factor of 10, and by up to 10⁵. The other 14 were off by a median factor of about 6,000, and by up to 10¹⁰ or more, nearly all too low, as were all 7 at attractive centres.", "barriers": "Missed. The cross-sections' own had a value for only 11, which missed by 0.02 eV on average, or as much as their size. Of the 16 classical barriers on the curves, 8 were under 0.1 eV, and the rest were 0.12 to 2.3 eV. So a high barrier or a small cross-section here doesn't show that the real capture is slow."}, "known_error": "A random sample, of 69 levels of 25 defects, was repeated in HSE06 in a cell about twice as large, at one k-point. In gaps over 2 eV the levels moved by 0.3% of the gap on average, the relaxation energies by 1.5% of their mean and the barriers by 5% of theirs. In narrower gaps those were 1.3%, 7% and 27%, the last mostly in a few cases. Cross-sections typically moved under twofold, but at worst by over 10⁵ (in Ge). By the later, fuller set of those repeats, about one in nine distances between the minima, and one in seven Huang–Rhys factors, moved by 10% or more. Searching 26 crossings in all coordinates changed their barriers by about 20% of their mean, and lowered 5 by over 0.1 eV. In a small cell, VASP's HSE06 repeated 172 sums of the two relaxation energies to 0.3% of their mean in the wider gaps, and to 0.5% in the narrower. In one more it ended in another electronic state, and was 55% higher. A barrier that rests on an extended curve is rough. Searching 61 defects again, with three times the random moves, found a lower state at 7 of their 183 stable charges (4%).", "definitions": "Q is the mass-weighted distance along the straight line from the higher charge's minimum (x = 0) to the lower's (x = 1). A charge's relaxation energy is its energy at the other's structure above its own minimum. Its phonon energy is from the cell's curvature along Q about that minimum, and its Huang–Rhys factor counts the phonons in its relaxation. A barrier on the curves is the least classical energy at which the two states meet, with the carrier at its band's edge. Tunnelling or a crossing off the line can make a real activation energy far lower, and a repulsive centre's field adds to it. Marcus's is (released − λ)²/4λ, for the mean relaxation energy λ, where the two are within twofold. A capture is inverted if it releases more than the final charge's relaxation energy. Light's energies are vertical ones, between the level and that band's edge. They're given where they lie in the gap and both charges keep the carrier on the defect, and don't show that it glows. A width is at half height, for a Gaussian. It takes one vibration along the line for all those in the cell, and so is narrower than they would give wherever soft and stiff ones both take part. A cross-section is for direct capture by many phonons alone, into one final structure, and is the coefficient over √(3kT/m), with the density-of-states mass. It leaves out capture through excited or hydrogen-like states, other vibrations, Auger capture and light, so a real one can be far larger. The carrier is taken to be in its band, though many oxides trap holes by themselves. A host's atom between the sites, with an empty site beside it, has sometimes just swung aside by about 1 Å, with its bonds whole. A small v is a vacancy.", "notes_with_values_in_HSE06_unless_they_name_another_method": ["Some of these results are doubtful; see the notes after them."], "band_gap_eV": {"HSE06": 3.14, "DD-r²SCAN": 3.5, "HISS": 3.68, "r²SCAN": 2.61}, "level_above_valence_band_eV": {"HSE06": 2.76, "DD-r²SCAN": 2.95, "HISS": 3.17, "r²SCAN": 2.35}, "distance_between_the_minima_u½Å": {"HSE06": 1.21, "DD-r²SCAN": 1.15, "HISS": 1.19, "r²SCAN": 1.13}, "longest_move_of_an_atom_Å": {"HSE06": 0.18, "DD-r²SCAN": 0.17, "HISS": 0.17, "r²SCAN": 0.17}, "part_of_each_relaxation_energy_from_ions_beyond_the_cell_eV": 0.09, "states": [{"charge": 1, "net_spin_μB": 1, "structure_in_HSE06": "One S lies on a 4-fold site of C, with 4 Si at 2.16 to 2.31 Å. One Si lies on a 4-fold site of C, with 4 Si at 2.14 to 2.16 Å. Those two atoms are 3.21 Å apart.", "relaxation_energy_eV": {"HSE06": 0.55, "DD-r²SCAN": 0.6, "HISS": 0.67, "r²SCAN": 0.49}, "phonon_energy_meV": {"HSE06": 44, "DD-r²SCAN": 53, "HISS": 54, "r²SCAN": 45}, "Huang_Rhys_factor": {"HSE06": 11.0, "DD-r²SCAN": 10.0, "HISS": 12.0, "r²SCAN": 9.5}}, {"charge": 0, "net_spin_μB": 0, "structure_in_HSE06": "One S lies on a 4-fold site of C, with 4 Si at 2.15 to 2.47 Å. One Si lies on a 4-fold site of C, with 4 Si at 2.14 to 2.16 Å. Those two atoms are 3.22 Å apart. Of the host's other atoms, these have drawn together: Si–Si from 3.08 to 2.50 Å, Si–Si from 3.08 to 2.52 Å and Si–Si from 3.08 to 2.50 Å.", "relaxation_energy_eV": {"HSE06": 0.32, "DD-r²SCAN": 0.39, "HISS": 0.44, "r²SCAN": 0.27}, "phonon_energy_meV": {"HSE06": 48, "DD-r²SCAN": 53, "HISS": 56, "r²SCAN": 45}, "Huang_Rhys_factor": {"HSE06": 5.6, "DD-r²SCAN": 6.3, "HISS": 6.9, "r²SCAN": 4.9}}], "electron_capture": {"reaction": "S_C–Si_C(+1) + e⁻ → S_C–Si_C(0)", "centre": "attractive", "energy_released_eV": {"HSE06": 0.38, "DD-r²SCAN": 0.56, "HISS": 0.51, "r²SCAN": 0.26}, "barrier_rests_on_an_extended_curve_in": "HSE06, DD-r²SCAN and HISS", "barrier_on_the_curves_eV": {"HSE06": 0.0, "DD-r²SCAN": 0.03, "HISS": 0.01, "r²SCAN": 0.0}, "Marcus's_barrier_eV": {"HSE06": 0.0, "DD-r²SCAN": 0.0, "HISS": 0.0, "r²SCAN": 0.01}, "emitted_light_eV": {"HSE06": 0.05, "DD-r²SCAN": 0.17, "HISS": 0.07}, "absorbed_light_that_frees_the_carrier_eV": {"HSE06": 0.93, "DD-r²SCAN": 1.16, "HISS": 1.17, "r²SCAN": 0.75}, "doubts_on_the_cross_section": "A value over 1.2e-13 cm² passes what s-wave scattering allows at 300 K, so it only shows that the capture is very fast.", "direct_multiphonon_cross_section_at_300_K_cm²": {"HSE06": 3.6e-13, "DD-r²SCAN": 1.7e-13, "HISS": 2.8e-13, "r²SCAN": 3.4e-13}, "its_range_among_the_hybrids_in_decades": 0.3, "in_HSE06": {"coupling_eV_per_u½Å": 0.1, "coupling_taken_at": "S_C–Si_C(0)", "Sommerfeld_factor_at_300_K": 9.5, "coefficient_at_300_K_cm³_per_s": 7.1e-06, "cross_section_cm²": {"150 K": 7e-13, "450 K": 2.4e-13}, "its_activation_energy_near_300_K_eV": -0.02}}, "hole_capture": {"reaction": "S_C–Si_C(0) + h⁺ → S_C–Si_C(+1)", "centre": "neutral", "energy_released_eV": {"HSE06": 2.76, "DD-r²SCAN": 2.95, "HISS": 3.17, "r²SCAN": 2.35}, "barrier_on_the_curves_eV": {"HISS": "over 2.5"}, "Marcus's_barrier_eV": {"HSE06": "over 2.5", "DD-r²SCAN": "over 2.5", "HISS": "over 2.5", "r²SCAN": "over 2.5"}, "emitted_light_eV": {"HSE06": 2.21, "DD-r²SCAN": 2.35, "HISS": 2.51, "r²SCAN": 1.86}, "its_width_at_0_K_eV": {"HSE06": 0.48, "DD-r²SCAN": 0.5, "HISS": 0.53, "r²SCAN": 0.46}, "absorbed_light_that_frees_the_carrier_eV": {"HSE06": 3.09, "DD-r²SCAN": 3.33, "HISS": 3.61}, "doubts_on_the_cross_section": "In HSE06 the capture releases over three times its relaxation energy, where one vibration gives far too little, and other routes usually take over.", "direct_multiphonon_cross_section_at_300_K_cm²": {"HSE06": "under 1e-24", "DD-r²SCAN": "under 1e-24", "HISS": "under 1e-24", "r²SCAN": "under 1e-24"}, "in_HSE06": {"coupling_eV_per_u½Å": 0.0059, "coupling_taken_at": "S_C–Si_C(+1)", "Sommerfeld_factor_at_300_K": 1.0}}, "agreement_between_methods": {"the_level_lies": {"in the gap's upper half": "HSE06, DD-r²SCAN, HISS and r²SCAN"}, "the_lower_barrier_on_the_curves_is": {"the electron's": "HSE06, DD-r²SCAN, HISS and r²SCAN"}, "the_electron's_capture_is": {"inverted": "HSE06, DD-r²SCAN and HISS", "not inverted": "r²SCAN"}, "the_hole's_capture_is": {"inverted": "HSE06, DD-r²SCAN, HISS and r²SCAN"}, "range_of_λ_among_the_hybrids_as_percent_of_its_mean": 24}, "atoms_in_HSE06": {"orbital_that_takes_the_carrier": "By Löwdin's projections at x = 0.5 and one k-point, which can make like atoms differ, it has 26% on Si8 (mostly p), and 19% on the half of the atoms that is furthest from the defect.", "bonds_and_near_distances_that_change_most_Å_from_+1_to_0": ["Si8–Si11 2.692 → 2.502", "Si8–Si9 2.694 → 2.504", "Si8–Si10 2.697 → 2.519", "Si8–S1 2.306 → 2.466", "Si9–C1 1.902 → 1.947", "Si11–C2 1.891 → 1.936"], "columns": "atom | place at x = 0, in Å from the defect's middle | move to x = 1, in Å | moments at x = 0 and 1, in μB", "nearest_atoms": ["S1 | 0.80 0.49 1.30 | 0.00 0.02 0.02 | 0.03 0.00", "Si1 | -0.80 -0.49 -1.30 | 0.01 0.00 0.00 | 0.00 0.00", "Si2 | 1.01 0.56 -0.85 | 0.00 0.00 0.03 | 0.00 0.00", "Si3 | -0.77 -2.50 -0.56 | 0.00 0.00 0.00 | 0.00 0.00", "Si4 | -2.53 0.55 -0.56 | 0.00 0.00 0.00 | 0.00 0.00", "Si5 | -0.77 -0.47 -3.46 | 0.00 0.00 0.00 | 0.00 0.00", "Si6 | 2.55 -0.59 1.97 | -0.01 0.00 -0.01 | 0.01 0.00", "Si7 | -1.00 -0.60 1.94 | 0.02 0.00 -0.01 | 0.01 0.00", "Si8 | 0.78 2.67 2.05 | 0.00 0.17 0.06 | 0.20 0.00", "Si9 | 0.78 4.00 4.39 | 0.00 0.00 -0.06 | 0.06 0.00", "Si10 | 2.31 4.89 1.88 | -0.04 -0.02 0.02 | 0.06 0.00", "Si11 | -0.75 4.88 1.89 | 0.05 -0.03 0.02 | 0.06 0.00", "C1 | 0.77 3.98 6.29 | 0.00 0.00 -0.02 | 0.01 0.00", "C2 | -2.30 5.75 1.25 | 0.01 -0.01 0.01 | 0.01 0.00"]}, "curves_in_HSE06": {"columns": "x | Q in u½Å | the cell's energy in eV above its own minimum, of S_C–Si_C(+1) | of S_C–Si_C(0). Brackets mark a point that the curve leaves out, as one charge's electrons are changing their state there or before it, and a dash one that wasn't obtained.", "points": ["-2.66 | -3.21 | 2.619 | –", "-2.17 | -2.62 | 1.428 | –", "-1.88 | -2.27 | 0.920 | (1.237)", "-0.60 | -0.72 | 0.080 | (0.392)", "0.00 | 0.00 | 0.000 | 0.234", "0.25 | 0.30 | 0.024 | 0.154", "0.50 | 0.60 | 0.102 | 0.079", "0.75 | 0.90 | 0.245 | 0.023", "1.00 | 1.21 | 0.460 | 0.000", "1.64 | 1.98 | 1.385 | 0.214", "2.04 | 2.46 | 2.265 | 0.634", "2.48 | 2.99 | 3.533 | 1.427", "2.92 | 3.52 | 5.145 | 2.627"]}, "host_crystal": {"primitive_cell_Å": ["3.0779 0.0000 0.0000", "-1.5390 2.6655 0.0000", "0.0000 0.0000 10.0772"], "supercell_matrix": [[0, 4, 0], [2, -1, -1], [-5, -2, 0]], "nearest_image_Å": 12.3, "means_over_directions_in_r²SCAN": {"optical_permittivity": 6.64, "static_permittivity": 10.0, "mean_longitudinal_optical_phonon_meV": 121}, "masses_of_one_band_and_valley_in_HSE06": {"electron": {"density_of_states": 0.35, "harmonic_mean": 0.34}, "hole": {"density_of_states": 1.6, "harmonic_mean": 0.68}}}, "notes_on_the_results": {"notes_with_values_in_HSE06_unless_they_name_another_method": ["In the search for starts this pair at +1 lay above its separated parts at every Fermi level, so there it isn't bound, and would last only while they can't move."]}, "run_times": ["HSE06 relaxation and search for lower electronic states in our DFT code, 3 runs (160 atoms): 21 to 31 s each on one H100.", "HSE06 in our DFT code: both charges' relaxations, the points of both curves, and the searches for lower electronic states (160 atoms): 160 s on one H100.", "HSE06 relaxation of the perfect supercell, and band edges in the primitive cell, in our DFT code (160 atoms): 12 s on one H200.", "HSE06 electron–phonon couplings with the band edges in our DFT code (160 atoms): 90 s on one H100.", "DD-r²SCAN in our DFT code: both charges' relaxations, the points of both curves, and the searches for lower electronic states (160 atoms): 247 s on one H100.", "DD-r²SCAN relaxation of the perfect supercell, and band edges in the primitive cell, in our DFT code (160 atoms): 15 s on one H100.", "HISS in our DFT code: both charges' relaxations, the points of both curves, and the searches for lower electronic states (160 atoms): 284 s on one H100.", "HISS relaxation of the perfect supercell, and band edges in the primitive cell, in our DFT code (160 atoms): 33 s on one H200.", "r²SCAN in our DFT code: both charges' relaxations, the points of both curves, and the searches for lower electronic states (160 atoms): 1,125 s on 32 vCPUs (AMD EPYC 9755).", "r²SCAN relaxation of the perfect supercell, and band edges in the primitive cell, in our DFT code (160 atoms): 17 s on 32 vCPUs (AMD EPYC)."]}